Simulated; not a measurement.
{"what": "Modifying a surface, as before an etch: O replaced by 2 F, on a rearranged form of amorphous SiO₂ with F", "coverage": "3 exchanges in the cell, which is 2.1 per nm²", "series": "The coverage changes, through 1, 2, 3, 4 and 6 in the cell.", "method": "Plane-wave PAW DFT in our DFT code, with a smooth cutoff centred on 570 eV, a Γ-centred 2×2 mesh, a dipole correction, and Gaussian smearing of 0.02 eV, extrapolated to zero. Slabs and gases were relaxed in r²SCAN+rVV10. RPBE, rev-vdW-DF2 and HSE06 are single points on the r²SCAN+rVV10 structures and lattice, and of those only rev-vdW-DF2 has dispersion. The cell keeps the untreated lattice, so a modified layer can be strained. Energies have no zero-point, thermal or spin–orbit terms, and none is a barrier. Each slab's energy had a search for lower electronic states, spin-polarised ones included (a lighter one in HSE06). Each gas is the lowest of a few shapes, in each functional's own lowest spin, which needn't be the measured ground state.", "starting_surface": "F₆H₆O₅₄Si₂₉, over 145.1 Å². The slab was cut from a glass that the learned potential PET-MAD-S 1.6 quenched from the melt, and that r²SCAN+rVV10 relaxed to zero stress. Its lower part is held, and the cut bonds there are capped with H or OH. That potential chose which silanols to condense, and annealed the top, and r²SCAN+rVV10 then chose among several forms. F took the place of every silanol's OH, and one Si bears two. This is one patch of 1.5 nm² of one glass, whose sites differ from each other and from other patches'. It has strained small rings, and hollows about 5 Å deep. Its highest filled level lies at its back. All that, and any count in its name, describes the surface as it was first made. A further search with nothing added, on learned potentials and then in DFT, found a rearranged form, which is the start here. Its energy against the first, in eV a cell, is -1.61 in r²SCAN+rVV10, -1.81 in RPBE and -1.60 in rev-vdW-DF2. Back bonds broken: 3 Si–O. New ones: 3 Si–O. Atoms other than H, N, O, S and halogens that lie over 1.2 Å from the first places that they best match: 5 Si (up to 2.1 Å). Its top, from which heights count, lies 0.7 Å above the first form's. A real surface needn't have this form.", "search": "Basin hopping with short anneals, on the learned potentials PET-MAD-XS and PET-MAD-S (1.6), which have no spin, tried 5,159 structures, with the added atoms on the surface, in its bonds and beneath it. From the lowest, 400 more were tried on another learned potential. The lowest from a search that began on the surface as it was first made was a start and a candidate too. The surface's own atoms could move, but none was added or lost beyond the exchange, which fixes only the net composition. A structure didn't count if a molecule had come off, if two like added atoms had bonded, if one lay among the held atoms, or if it stood over 6 Å above the starting top. DFT calculated 22 of them and relaxed 21, with PET-MAD-S choosing the optimiser's steps. The lowest in this cell needn't be the real surface's form, nor one that it can reach.", "known_errors": "This surface's values haven't been checked against measurements. On elemental metals, r²SCAN+rVV10 overbound 14 measured adatoms by a mean 12% of their bonds (0.41 eV), and RPBE erred by 5%. Against nine measured enthalpies of reactions among main-group gases, the bare electronic energies were off by a mean 2% (0.16 eV) in r²SCAN+rVV10, 8% in RPBE, 5% in rev-vdW-DF2 and 2% in HSE06. Against four of tungsten's fluorides, which also lack spin–orbit coupling, r²SCAN+rVV10 overbound by a mean 7% (0.9 eV). Removal energies haven't been checked against measurements, and aren't etch rates. They can jump by several eV between coverages, with how well the hole heals. Of about 1,600 whose remaining atoms another calculation also reached, a fifth were over 10% lower with the rest in its lowest known form. RPBE's removal energies can be far below the others'. In one test each on Si, TiN and HfO₂, relaxing the slabs in RPBE at its own volume raised them by 1, 5 and 19% (up to 0.65 eV), which closed under a fifth of that difference. A second search, twice as hard and from another seed, ended over 0.05 eV a cell above or below the first in 3 of 78 plain overlayers, and in 33 of 76 rebuilt layers. Those 33 differed by a median 3% of the mean reaction energy (0.04 eV), and four by over 10%. On the same structures and one k-point, VASP differed from our DFT code by a mean 0.7% in both 173 reaction energies (0.01 eV) and 100 removal energies (0.03 eV). Lower structures can still have been missed. A rebuilt layer's shift of levels depends on the structure that its search ended in, which all the methods share. In 76 such layers a second search moved it by a mean 22% (0.24 eV) in r²SCAN+rVV10, and by up to 2 eV, with a change of sign. It moved 78 plain overlayers' shifts by a mean 4%, and seven of those by 0.05 to 0.5 eV.", "lowest_structure_in_r²SCAN+rVV10": "Back bonds broken in the cell, besides those of the atoms that were exchanged: 0. Added atoms that lie beneath a neighbour: 0. Added atoms that lie within the surface, under atoms that they aren't bonded to: 3. Atoms other than H, N, O, S and halogens that lie over 1.2 Å from the starting places that they best match: 3 Si (up to 1.4 Å).", "reaction_energies_eV (negative is downhill)": [{"reaction": "O(surface) + 2 HF(g) → 2 F(surface) + H₂O(g)", "mean_from_the_starting_surface": {"r²SCAN+rVV10": -1.14, "RPBE": -1.01, "rev-vdW-DF2": -1.02, "HSE06": -1.03}, "methods_on_its_sign": "they agree", "mean_from_2_to_3_in_the_cell": {"r²SCAN+rVV10": -0.93, "RPBE": -0.79, "rev-vdW-DF2": -0.81, "HSE06": -0.81}}, {"reaction": "O(surface) + F₂(g) → 2 F(surface) + 1/2 O₂(g)", "mean_from_the_starting_surface": {"r²SCAN+rVV10": -4.28, "RPBE": -4.05, "rev-vdW-DF2": -4.02, "HSE06": -4.23}, "methods_on_its_sign": "they agree"}], "taking_off_an_atom": {"about": "The energy to take one atom of the surface into the gas, alone or with ligands from within 5 Å. PET-MAD-S ranked up to 12 unlike atoms that have enough within that reach, mostly with only their own and the nearest others, and DFT relaxed what the easiest of those left behind. That had no further search, so each value is an upper bound on its reaction's energy in this cell. A lone atom was taken from a modified site. Bonds and moves are net changes, since a like atom can drop into the hole. Only these products were tried.", "from_this_surface": [{"leaves_as": "SiF₄(g)", "its_unpaired_electrons_in_r²SCAN+rVV10": 0, "energy_eV": {"r²SCAN+rVV10": 3.72, "RPBE": 3.04, "rev-vdW-DF2": 3.38, "HSE06": 3.53}, "methods_on_the_sign": "they agree", "bonds_cut": {"Si–O": 2, "Si–F": 2}, "net_bonds_gained_by_the_rest": {"Si–O": 1}, "its_ligands": "It had 2 of its 4 ligands, and took 2 from other atoms.", "atoms_tried": 5, "largest_move_of_the_rest_Å": 2.75}]}, "the_modified_layer": {"about": "All in r²SCAN+rVV10, as means over each group. For the surface's own atoms, two numbers are the values before and after the modification. Bonds are judged by distance. A back bond joins two of the starting surface's atoms, other than H and terminal groups, and counts as broken once it's 25% longer or another atom has gone into it. ICOHP (more negative for a stronger covalent bond, and not a bond energy) and the bond order ICOBI come from our DFT code's own, still provisional projection, and compare only between bonds of the same elements. Bader's charges are left out where their basins are in doubt. Löwdin's depend on the projection, and show only trends.", "added_atoms": [{"atoms": "6 F, bonded to 1 Si", "height_over_those_Å": 0.56, "Bader_charge_e": -0.86, "Löwdin_charge_e": -0.47, "F–Si": {"length_Å": 1.571, "ICOHP_eV": -9.11, "ICOBI": 0.68}}], "lowest_and_highest_added_atom_over_the_starting_top_Å": [-4.1, 0.77], "mean_distance_to_the_nearest_like_added_atom_Å": {"F": 3.73}, "the_surface's_atoms": [{"atoms": "6 Si, bonded to 1 F of the added atoms", "rise_Å": 0.25, "Bader_charge_e": [3.37, 3.38], "change_of_Löwdin_charge_e": 0.07, "back_bonds_an_atom": {"before": 3.3, "kept": 2.3, "lost_in_the_exchange": 1.0}, "kept_back_bonds": {"to": "O", "length_Å": [1.618, 1.606], "ICOHP_eV": [-9.01, -9.15], "ICOBI": [0.757, 0.77]}}], "broken_back_bonds_in_the_cell": 0}, "levels_eV": {"about": "The edges are the highest filled and lowest empty levels on the mesh, from the vacuum over the top face. The whole slab's are often states of its untreated back, so the upper half's take only levels with a third or more of their weight above about the starting slab's middle, and can jump by 1 eV or more as a level crosses that share. They are a thin slab's, which may be surface states, and aren't the bulk's ionisation energy or electron affinity.", "edges": {"r²SCAN+rVV10": {"before": {"whole_slab": [-9.01, -2.43], "upper_half": [-9.15, -2.43]}, "after": {"whole_slab": [-9.09, -2.47], "upper_half": [-9.36, -2.47]}}, "HSE06": {"before": {"whole_slab": [-9.98, -2.27], "upper_half": [-10.05, -1.92]}, "after": {"whole_slab": [-10.07, -2.31], "upper_half": [-10.31, -1.97]}}}, "rise_of_the_vacuum_level_over_the_held_atoms'_potential": {"r²SCAN+rVV10": 0.05, "RPBE": 0.05, "rev-vdW-DF2": 0.05, "HSE06": 0.06}}, "other_structures": {"others_that_r²SCAN+rVV10_relaxed_to_within_0.01_to_0.2_eV_a_cell": 3, "some_with_other_sites_or_bonds (which needn't be the next lowest)": [{"r²SCAN+rVV10_energy_above_this_one_eV_a_cell": 0.09, "added_atoms": "5 F bonded to 1 Si; 1 F bonded to 1 Si, with at least one of those over 0.6 Å above it. Broken bonds of the surface's own: 0."}]}, "structure": {"about": "Relaxed in r²SCAN+rVV10, in Cartesian Å, and without its 30 deepest atoms.", "cell": [[12.048, 0.0, 0.0], [-0.184, 12.041, 0.0], [0.0, 0.0, 30.0]], "added": ["F 10.28 7.16 13.48", "F 7.97 5.46 11.52", "F 8.76 0.58 10.97", "F 4.45 3.41 10.57", "F -0.09 9.15 9.50", "F 11.60 6.15 8.60"], "others": ["F 2.39 6.67 12.66", "Si 10.67 7.81 12.10", "F 10.11 9.27 12.08", "O 0.22 7.87 11.99", "F 6.56 2.87 11.89", "F 11.14 0.95 11.76", "Si 1.67 7.41 11.48", "F 5.10 8.25 11.36", "O 2.56 8.68 11.05", "O 9.98 6.98 10.91", "O 4.34 10.66 10.77", "Si 5.79 2.60 10.56", "Si 4.04 9.09 10.56", "Si 10.26 0.62 10.51", "Si 9.07 5.74 10.45", "O 5.48 1.03 10.44", "F 9.96 4.45 10.35", "O 1.53 6.35 10.28", "O 10.49 11.22 9.93", "Si 4.61 11.83 9.69", "O 10.49 1.77 9.42", "O 6.67 3.12 9.30", "O 3.38 0.27 9.09", "O 8.35 5.98 9.03", "O 4.20 8.81 8.98", "Si 11.49 10.52 8.88", "Si 1.11 6.02 8.77", "O 0.73 11.44 8.68", "O 5.57 11.29 8.49", "O 6.62 7.90 8.47", "O 1.56 4.51 8.40", "O 7.68 0.92 8.22", "Si 2.09 0.34 8.14", "O 8.12 10.43 8.11", "O 1.59 1.87 8.10", "Si 7.40 2.49 8.01", "Si 7.91 7.08 7.95", "Si 10.25 2.34 7.94", "Si 5.18 8.23 7.83", "O 8.85 3.16 7.82", "O 1.80 7.07 7.76", "Si 6.98 11.51 7.72", "O 9.17 8.07 7.72", "O 10.70 10.18 7.51", "O 11.48 3.29 7.50", "Si 1.05 3.26 7.50", "O 4.44 6.89 7.28", "Si 9.22 9.60 7.23", "O 10.22 1.07 6.92", "O 6.46 2.64 6.71", "O 2.31 11.82 6.69", "Si 2.95 7.03 6.63", "O 5.33 9.28 6.56", "O 7.46 6.44 6.54", "O 6.86 11.43 6.10", "O 1.61 3.44 5.98", "O 4.25 3.74 5.97", "O 2.97 8.44 5.83", "O 8.81 9.66 5.65", "O 4.44 1.17 5.64", "Si 5.28 2.55 5.62", "O 2.66 5.83 5.62"]}, "run_times": ["r²SCAN+rVV10 relaxation of the starting surface in our DFT code, with other functionals' single points, 2 runs (95 atoms): 427 to 536 s each on 16 vCPUs (AMD EPYC).", "r²SCAN+rVV10 relaxations of a gas in our DFT code, with other functionals' single points, 5 runs (2 to 5 atoms): 69 to 1,851 s each on 8 vCPUs (AMD EPYC).", "relaxations with the treatment undone, on the learned potential PET-MAD-S (1.6): 140 s on 16 vCPUs (AMD EPYC).", "HSE06 single points in our DFT code, from r²SCAN+rVV10's states, 2 runs (95 to 98 atoms): 1,355 to 1,981 s each on 32 vCPUs (AMD EPYC 9755).", "basin hopping on the learned potentials PET-MAD-XS and PET-MAD-S (1.6), 3 runs (98 atoms): 1,827 to 2,309 s each on 16 vCPUs (AMD EPYC, Intel Xeon).", "random changes to structures, with no calculation, 2 runs: 6 s each on 4 vCPUs (AMD EPYC).", "relaxations with a learned potential, and not DFT, 2 runs (98 atoms): 20 to 21 s each on one shared H100.", "r²SCAN+rVV10 relaxations of a coverage's candidates in our DFT code, with other functionals' single points (98 atoms): 3,250 s on 16 vCPUs (Intel Xeon).", "r²SCAN+rVV10 relaxations of the surfaces that products leave behind, in our DFT code, with other functionals' single points (93 atoms): 467 s on 16 vCPUs (AMD EPYC)."]}